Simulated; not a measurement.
{"formula": "Zr2ON2", "space_group": "P1", "property": "Bader charges", "method": {"name": "r²SCAN, with Bader's analysis of the density", "program": "our DFT code", "known_error": "In our tests on over 100 crystals, our DFT code's and VASP's mean charges of an element differed by 0.01 e in the median, and by about 0.3 e at most, in perchlorates, where our DFT code's match a calculation with all the electrons."}, "notes": ["Sites are numbered by element in the order of the structure's list, and are given only where an element's atoms differ by 0.05 e or more.", "A Bader charge is not an oxidation state: in a salt it's usually smaller, and in an alloy it also counts how the atoms share the space.", "Our own script averages the atoms' charges, and gives any maximum of the density on a bond between two like atoms of a non-metal or metalloid to those atoms.", "The remaining notes are on the crystal's structure and ground state.", "The gap in r²SCAN is typically 20 to 30% too narrow, by our tests."], "structure": {"cell": {"a": 8.774, "b": 8.79, "c": 8.79, "alpha": 109.49, "beta": 109.56, "gamma": 109.32}, "sites": [["Zr", "1a", 0, 0, 0], ["Zr", "1a", 0.0025, 0.5022, 0.5137], ["Zr", "1a", 0.0417, 0.324, 0.8], ["Zr", "1a", 0.2159, 0.0271, 0.7511], ["Zr", "1a", 0.2484, 0.782, 0.0385], ["Zr", "1a", 0.258, 0.2833, 0.5302], ["Zr", "1a", 0.2815, 0.5247, 0.3217], ["Zr", "1a", 0.4671, 0.2354, 0.2854], ["Zr", "1a", 0.4917, 0.0663, 0.5678], ["Zr", "1a", 0.5105, 0.5718, 0.0826], ["Zr", "1a", 0.5362, 0.8156, 0.787], ["Zr", "1a", 0.7202, 0.0344, 0.2576], ["Zr", "1a", 0.7394, 0.2707, 0.0391], ["Zr", "1a", 0.7659, 0.7898, 0.5506], ["Zr", "1a", 0.7795, 0.5301, 0.8198], ["Zr", "1a", 0.9617, 0.7491, 0.2928], ["O", "1a", 0.025, 0.5202, 0.2633], ["O", "1a", 0.0266, 0.7916, 0.0854], ["O", "1a", 0.2931, 0.3166, 0.8093], ["O", "1a", 0.4776, 0.7675, 0.9932], ["O", "1a", 0.512, 0.8105, 0.5264], ["O", "1a", 0.5237, 0.5113, 0.3015], ["O", "1a", 0.7878, 0.2691, 0.8032], ["O", "1a", 0.9792, 0.2338, 0.5079], ["N", "1a", 0.0085, 0.5496, 0.7669], ["N", "1a", 0.2084, 0.2526, 0.2672], ["N", "1a", 0.2145, 0.0091, 0.4888], ["N", "1a", 0.2411, 0.5403, 0.0731], ["N", "1a", 0.2613, 0.0147, 0.0034], ["N", "1a", 0.2824, 0.5548, 0.5858], ["N", "1a", 0.4814, 0.0418, 0.8083], ["N", "1a", 0.4887, 0.0023, 0.3095], ["N", "1a", 0.523, 0.3221, 0.574], ["N", "1a", 0.7036, 0.5069, 0.0255], ["N", "1a", 0.7208, 0.2982, 0.2812], ["N", "1a", 0.7411, 0.7366, 0.7665], ["N", "1a", 0.7591, 0.8243, 0.3109], ["N", "1a", 0.7945, 0.0529, 0.0545], ["N", "1a", 0.9764, 0.0554, 0.7761], ["N", "1a", 0.9903, 0.7478, 0.5482]], "relaxed_in": "r²SCAN", "starting_structure": "a calculated one from the Materials Project"}, "values": {"mean_charges_e": {"Zr": 2.46, "O": -1.41, "N": -1.76}, "charges_of_unlike_sites_e": {"Zr1": 2.44, "Zr2": 2.45, "Zr3": 2.5, "Zr4": 2.44, "Zr5": 2.49, "Zr6": 2.46, "Zr7": 2.49, "Zr8": 2.41, "Zr9": 2.44, "Zr10": 2.5, "Zr11": 2.46, "Zr12": 2.45, "Zr13": 2.46, "Zr14": 2.46, "Zr15": 2.45, "Zr16": 2.46}, "mean_basin_volumes_Å3": {"Zr": 10.9, "O": 13.4, "N": 15.0}}, "ground_state": {"method": "r²SCAN", "program": "our DFT code", "energy_above_hull_meV_per_atom": 0, "magnetic_order": "none"}, "run_times": {"this_property": ["Our DFT code, r²SCAN single point with Bader charges (40 atoms, 96 k-points): 77 s on 16 vCPUs (AMD EPYC)."]}}